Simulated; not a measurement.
{"what": "The passage of one F atom through graphene with a Stone–Wales defect.", "series": ["Non-metal atoms through graphene with a Stone–Wales defect (the atom changes)", "F atoms through openings in graphene (the opening changes)", "F atoms through sheets with a Stone–Wales defect (the sheet changes)"], "method": "Plane-wave PAW DFT in VASP 6.6.1, with Gaussian smearing of 0.05 eV, and a correction of the energy for the cell's dipole. Structures, and every value that names no other method, are from r²SCAN+rVV10 on a shifted 2×2 k-mesh, at its own lattice constant. Structures, paths and vibrations are on quicker settings (450 eV, coarser grids and softer datasets), and the values under energies are single points at 500 eV. At each minimum and top the next lower total moment was tried too. So was the next higher, if the free guest and the empty sheet have that much, if moments were opposed, or if the gap for turning a spin was under 1.2 eV. Where a low-lying state had two or more unpaired electrons on separate atoms, one start with those opposed was tried as well. The values of HSE06+D3(BJ), rev-vdW-DF2, RPBE+D3(0) are single points at those structures, from r²SCAN+rVV10's lowest spin state and any of another total within 0.4 eV, and not their own minima or saddles. D3 is added by the library dftd3, with no three-body term. Each value under energies includes the change that r²SCAN+rVV10 gave on a shifted 4×4 k-mesh. The periodic cell is neutral, with one guest, and the sheet free-standing, with no substrate or field. Spin is collinear, with no spin–orbit coupling. Energies are static, with no zero-point or thermal terms, except where they say so.", "search": "The learned potential PET-MAD-S 1.6 proposed the structures: it dropped the atom on up to ten spots of each face (or of one, where they're alike) and put it at 16 random places in the sheet, all within 2.5 Å of the defect's middle, and relaxed 3 ways through, of which 1 had its minima relaxed in DFT. The minima and tops given here were then relaxed in r²SCAN+rVV10, with every atom free and the cell fixed, by our own optimiser. A hop's images were roughly relaxed across it, each with a spring to its proposed place, and its saddle was then converged with no spring. A saddle's order was tested only in the guest's own vibrations. The atom was also dropped into the widest channel in r²SCAN+rVV10 itself, and straight over the potential's best landing if that lay within the sheet and no other drop had reached it. The path is the lowest over all those hops, which may be joined through copies by symmetry. Hops that looked far lower than the highest weren't climbed. No path was tried on which the atom stays behind in place of one of the sheet's, or carries one away, so a lower route may exist.", "lab_check": "This kind missed its only measured barrier: r²SCAN+rVV10 gives 4.2 eV for H through flat graphene, four times the 1.0 eV that one lab infers for it (Sun et al., arXiv:1912.09220), perhaps of another process. H's binding to graphene is within 3% of a value inferred from its lifetime on graphite, and Si's bond in graphene's vacancy within 4% of its imaged length. Six of seven observed sites or moments are right. The exception is H on h-BN, which is seen on B in a thin film, and here rests unbonded. Nothing is checked for the chalcogenides, or for a barrier at a defect.", "known_errors": "The search can miss a lower path or minimum. Two random cases that were searched again, harder and from another seed, gave the same within 1 meV, which is too few to say how often. The cell's size is still untested for atoms. The other functionals are at the main one's lattice constant, so part of their spread is strain. In graphene and h-BN, RPBE gains about 0.8 eV for each Å by which the sheet's bonds lengthen in all, which can be most of a low barrier, and rev-vdW-DF2 a third of that. ", "definitions": "A minimum counts if the guest has pulled none of the sheet's atoms from its place and lies within 3.3 Å of the defect's axis, or else only where no other was found. A landing is the lowest such one that an atom dropped from that side relaxed into, which can lie within the sheet, or any lower one on the paths at over 0.5 Å from the middle on that side, if the way from there has the same top. A barrier is the path's top over that landing, so it leaves out the energy to get away again afterwards. The binding energy is the free atom's and the empty sheet's, less that of the deepest minimum that counts, which needn't lie on the path. A height is over the sheet's middle plane, as that lies about the atom. ", "empty_sheet": {"cell": "C72", "lattice_constant_A": 2.456, "faces_are_alike": true, "widest_straight_channel_radius_to_the_nuclei_A": 1.5, "buckling_A": 1.26, "cell_moment_muB": 0, "about": "It was relaxed from the lowest form that an earlier search, in our DFT code, had found from starts near the plain cut. One whose atoms have hopped to other sites could be lower.", "largest_move_as_the_opening_relaxed_A": 0.67}, "free_atom_moment_muB": {"r²SCAN+rVV10": 1.0, "HSE06+D3(BJ)": 1.0, "rev-vdW-DF2": 1.0, "RPBE+D3(0)": 1.0}, "outcome": "In r²SCAN+rVV10 the top lies 3.1 eV over the free atom, so a landed atom leaves the sheet more easily than it passes, unless leaving has as high a barrier, which wasn't calculated.", "energies": {"barrier_from_above_eV": {"r²SCAN+rVV10": 5.61, "HSE06+D3(BJ)": 5.7, "rev-vdW-DF2": 5.66, "RPBE+D3(0)": 5.85}, "binding_energy_eV": {"r²SCAN+rVV10": 2.48, "HSE06+D3(BJ)": 2.27, "rev-vdW-DF2": 2.82, "RPBE+D3(0)": 2.51}, "top_over_the_free_atom_eV": {"r²SCAN+rVV10": 3.13, "HSE06+D3(BJ)": 3.42, "rev-vdW-DF2": 2.84, "RPBE+D3(0)": 3.33}, "deepest_minimum_over_half_a_molecule_of_F₂_eV": {"r²SCAN+rVV10": -1.64, "HSE06+D3(BJ)": -1.52, "rev-vdW-DF2": -1.65, "RPBE+D3(0)": -1.53}, "top_over_half_a_molecule_of_F₂_eV": {"r²SCAN+rVV10": 3.97, "HSE06+D3(BJ)": 4.18, "rev-vdW-DF2": 4.01, "RPBE+D3(0)": 4.31}, "deepest_minimum_over_an_adatom_on_the_perfect_sheet_eV": {"r²SCAN+rVV10": -0.97, "HSE06+D3(BJ)": -1.03, "rev-vdW-DF2": -0.93, "RPBE+D3(0)": -0.98}, "top_over_an_adatom_on_the_perfect_sheet_eV": {"r²SCAN+rVV10": 4.64, "HSE06+D3(BJ)": 4.66, "rev-vdW-DF2": 4.73, "RPBE+D3(0)": 4.87}}, "agreement": {"barrier_from_above": "The 4 functionals span 0.24 eV (4% of r²SCAN+rVV10's value), and agree on the sign.", "binding_energy": "The 4 functionals span 0.55 eV (22% of r²SCAN+rVV10's value), and agree on the sign.", "top_over_the_free_atom": "The 4 functionals span 0.58 eV (19% of r²SCAN+rVV10's value), and agree on the sign."}, "the_guest's_vibrations_per_cm": {"about": "Harmonic, and negative where imaginary. The sheet is held still, so the top's lowest, which is taken as the one along the path, can be real. Those under about 100, or 200 for H, are within the noise.", "at_the_landing_from_above": [222, 239, 553], "at_the_top": [-246, 508, 803]}, "what_zero_point_energy_would_add_to_the_barrier_eV": 0.02, "rates": {"about": "Passages a second of an atom at the upper landing, by harmonic transition-state theory with no tunnelling: the prefactor times exp(−barrier/kT). The prefactor has only the guest's own vibrations and zero-point energy, with the sheet held still and soft or imaginary modes taken as at least 50 cm⁻¹, so it's rough, by a factor of ten or more. It leaves out getting away on the far side, and the atom's leaving, pairing or etching the sheet by easier ways.", "at_25_C": {"log10_of_the_prefactor_per_s": 12.2, "log10_of_the_rate_per_s": {"r²SCAN+rVV10": -82.7, "HSE06+D3(BJ)": -84.2, "rev-vdW-DF2": -83.5, "RPBE+D3(0)": -86.7}, "spread_in_decades": 4.1}, "at_400_C": {"log10_of_the_prefactor_per_s": 12.3, "log10_of_the_rate_per_s": {"r²SCAN+rVV10": -29.7, "HSE06+D3(BJ)": -30.4, "rev-vdW-DF2": -30.1, "RPBE+D3(0)": -31.5}, "spread_in_decades": 1.8}}, "landing_from_above": {"height_A": 1.94, "nearest_neighbours_A": {"C": [1.45]}, "moment_in_the_guest's_paw_sphere_muB": 0.0, "guest_bader_charge_e": -0.62, "largest_move_of_a_sheet_atom_A": 0.68, "cell_moment_muB": 0}, "top_of_the_path": {"height_A": -0.22, "nearest_neighbours_A": {"C": [1.38, 1.54]}, "moment_in_the_guest's_paw_sphere_muB": 0.01, "guest_bader_charge_e": -0.65, "largest_move_of_a_sheet_atom_A": 1.37, "sheet_bonds_opened": ["C–C from 1.45 to 2.74 Å"], "cell_moment_muB": {"r²SCAN+rVV10": 1.0, "HSE06+D3(BJ)": 1.0, "rev-vdW-DF2": 0.96, "RPBE+D3(0)": 0.99}, "energy_of_deforming_the_sheet_alone_eV": 6.21}, "path": {"about": "From above to below, in r²SCAN+rVV10 on the quicker settings and the coarser mesh. Energies count from the landing from above, and the images' include the smearing's entropy. Images are only roughly relaxed, on springs, and can lie a few per cent over a saddle. Of two humps in a hop that mirror each other only one was climbed.", "steps": [{"minimum_eV": 0.0, "height_A": 1.94, "nearest_neighbours_A": {"C": [1.45]}}, {"hop": "not climbed, as it looked far lower than the highest"}, {"minimum_eV": 0.0, "height_A": 1.94, "nearest_neighbours_A": {"C": [1.45]}}, {"hop": "not climbed, as it looked far lower than the highest"}, {"minimum_eV": 0.23, "height_A": 1.85, "nearest_neighbours_A": {"C": [1.47]}}, {"hop": "not climbed, as it looked far lower than the highest"}, {"minimum_eV": 0.66, "height_A": 1.77, "nearest_neighbours_A": {"C": [1.51]}}, {"hop": "climbed", "top_eV": 5.54, "images_height_A": [1.77, 1.65, 1.35, 0.8, 0.28, -0.22, -0.98, -1.45, -1.67, -1.78, -1.85], "images_eV": [0.65, 0.96, 2.38, 4.27, 5.2, 5.54, 4.28, 3.27, 1.27, 0.48, 0.23], "images_cell_moment_muB": [0.0, 0.0, 0.0, 1.0, 1.0, 1.0, 1.0, 1.0, 1.0, 1.0, 1.0]}, {"minimum_eV": 0.23, "height_A": -1.85, "nearest_neighbours_A": {"C": [1.47]}}, {"hop": "not climbed, as it looked far lower than the highest"}, {"minimum_eV": 0.0, "height_A": -1.94, "nearest_neighbours_A": {"C": [1.45]}}], "crosses_this_far_from_the_axis_A": 2.0}, "structures": {"about": "Cartesian positions in Å, from r²SCAN+rVV10, of the guest and then of 24 of the sheet's atoms about its way.", "cell": [[14.737, 0.0, 0.0], [-7.368, 12.762, 0.0], [0.0, 0.0, 14.0]], "empty": ["C -0.31 -0.54 -0.23", "C 0.31 0.54 0.23", "C -1.69 2.41 0.22", "C -0.36 1.84 0.39", "C -1.77 3.87 0.26", "C 0.36 -1.84 -0.39", "C 1.69 -2.41 -0.22", "C 1.77 0.61 0.39", "C 2.93 -0.25 0.22", "C 0.72 2.67 0.63", "C 1.95 1.96 0.63", "C 0.66 4.05 0.57", "C 2.92 -1.69 0.00", "C -5.48 0.32 -0.11", "C -4.24 -0.40 -0.26", "C -4.34 -1.82 -0.39", "C -3.17 -2.60 -0.57", "C -2.93 0.25 -0.22", "C -1.77 -0.61 -0.39", "C -4.18 2.41 0.00", "C -2.92 1.69 0.00", "C -0.66 -4.05 -0.57", "C -1.95 -1.96 -0.63", "C -0.72 -2.67 -0.63"], "landing_from_above": ["F 0.09 0.15 2.31", "C -0.32 -0.55 0.10", "C 0.27 0.46 0.90", "C -1.69 2.41 0.42", "C -0.38 1.84 0.64", "C -1.78 3.87 0.30", "C 0.36 -1.80 -0.16", "C 1.68 -2.41 0.00", "C 1.79 0.59 0.64", "C 2.94 -0.26 0.42", "C 0.72 2.66 0.51", "C 1.95 1.95 0.51", "C 0.66 4.02 0.27", "C 2.92 -1.70 0.23", "C -5.47 0.32 0.00", "C -4.23 -0.40 -0.12", "C -4.33 -1.80 -0.33", "C -3.15 -2.56 -0.56", "C -2.93 0.25 0.00", "C -1.74 -0.59 -0.16", "C -4.19 2.42 0.15", "C -2.93 1.68 0.23", "C -0.65 -4.01 -0.56", "C -1.93 -1.93 -0.54", "C -0.70 -2.63 -0.54"], "top_of_the_path": ["F -2.03 0.15 -0.80", "C -0.04 -0.69 -1.10", "C 0.33 0.47 -0.46", "C -1.74 2.45 -0.08", "C -0.40 1.78 -0.16", "C -1.79 3.88 0.14", "C 0.53 -2.00 -0.84", "C 1.78 -2.50 -0.43", "C 1.75 0.57 -0.09", "C 2.94 -0.27 -0.12", "C 0.67 2.61 0.21", "C 1.90 1.92 0.25", "C 0.63 3.99 0.37", "C 2.98 -1.72 -0.25", "C -5.57 0.38 -0.10", "C -4.35 -0.33 -0.39", "C -4.30 -1.78 -0.47", "C -3.08 -2.57 -0.63", "C -3.29 0.54 -0.43", "C -1.33 -0.94 -1.65", "C -4.31 2.53 0.13", "C -3.09 1.86 -0.12", "C -0.62 -4.10 -0.32", "C -1.82 -2.13 -1.08", "C -0.62 -2.82 -0.81"]}, "run_times": ["r²SCAN+rVV10 relaxations of the perfect sheet's unit in VASP, at eight lattice constants (2 atoms): 292 s on 8 vCPUs (AMD EPYC).", "r²SCAN+rVV10 relaxation in VASP, with any trials of other spin states, 11 runs (72 to 73 atoms): 642 to 6,667 s each on 16 vCPUs (AMD EPYC, Intel Xeon).", "a search for resting places and paths, by the learned potential PET-MAD-S 1.6 (73 atoms): 1,643 s on 8 vCPUs (AMD EPYC).", "r²SCAN+rVV10 relaxation of one image across its path, in VASP, 9 runs (73 atoms): 711 to 6,442 s each on 16 vCPUs (AMD EPYC).", "r²SCAN+rVV10 search for a saddle in VASP, with the guest's vibrations and any trials of other spin states there (73 atoms): 5,186 s on 16 vCPUs (AMD EPYC).", "single points in VASP, with any trials of other spin states, by r²SCAN+rVV10, rev-vdW-DF2, RPBE+D3(0), 3 runs (72 to 73 atoms): 1,383 to 9,507 s each on 16 vCPUs (AMD EPYC).", "single points in VASP, with any trials of other spin states, by r²SCAN+rVV10, HSE06+D3(BJ), 3 runs (72 to 73 atoms): 1,512 to 8,123 s each on 32 vCPUs (AMD EPYC).", "single points in VASP, with any trials of other spin states, by r²SCAN+rVV10 (72 atoms): 2,727 s on 16 vCPUs (AMD EPYC).", "the guest's vibrations by finite differences, in r²SCAN+rVV10, in VASP (73 atoms): 1,347 s on 16 vCPUs (AMD EPYC).", "single points in VASP, with any trials of other spin states, by r²SCAN+rVV10, rev-vdW-DF2, RPBE+D3(0), 2 runs (1 to 2 atoms): 195 to 366 s each on 8 vCPUs (AMD EPYC).", "single points in VASP, with any trials of other spin states, by r²SCAN+rVV10, HSE06+D3(BJ), 2 runs (1 to 2 atoms): 161 to 342 s each on 8 vCPUs (AMD EPYC).", "single points in VASP, with any trials of other spin states, by r²SCAN+rVV10 (1 atoms): 207 s on 8 vCPUs (AMD EPYC).", "r²SCAN+rVV10 relaxation in VASP, with any trials of other spin states (2 atoms): 161 s on 8 vCPUs (Intel Xeon)."]}